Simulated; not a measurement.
{"material": "amorphous Sb₂₃Te₇₇", "family": "selector and phase-change alloys", "design": {"base": "Te", "second": "Sb", "second_percent": 23, "third": null, "third_percent": 0, "fourth": null, "fourth_percent": 0}, "nominal_atomic_percent": {"Sb": 23.0, "Te": 77.0}, "method": "One cell of this glass, which learned potentials quenched from the melt and DFT then relaxed. One cell's values scatter about the glass's. The melts were cooled under a load, which was chosen to bring six trial glasses near their measured densities. So fast a quench leaves more disorder than a real glass has, and the composition may really crystallise or unmix. VASP then calculated the cells in r²SCAN+rVV10 at one k-point, without spin. A cell counts as relaxed if no force is over 0.15 eV/Å. A learned potential proposes how the ions follow a strain or a field, and directions in which it slides are pinned. That can leave one cell's modulus a fifth too high. The moduli are Voigt's averages, an upper bound. Neighbours are counted within 0.4 Å of the sum of their covalent radii but not across four-membered rings, and their means are over the atoms. The mean bond length averages each kind of bond's median. The formation energy is from the elements' crystals and molecules, whose runs had their own cutoff and k-meshes, with no correction. The electrons' responses are plain r²SCAN's. The spectrum is of independent electrons on a finer mesh, with the empty bands raised by HSE06's shift. Tauc's line is fitted where α is 100,000 to 400,000 per cm. The index is at 1550 nm, from that spectrum alone. The index leaves out the defects' absorption, below the Tauc gap or under 0.25 eV in r²SCAN. A nearly gapless cell's index can be a fifth from the others'.", "check_against_measurements": {"summary": "Against measurements on chalcogenide films and glasses, this method's mean error, and its root-mean-square error in a change, were: density 3% low and 4% (32 cases, and 1 with no value); Young's modulus 14% low and 20% (32 cases); index 7% high and 11% (18 cases); dielectric constant κ 4% high and 24% (8 cases, and 2 with no value); Tauc gap 22% low and 29% (27 cases). Over amorphous materials of all sorts, they were 1% high and 2% for 50 bond lengths, and 1% high and 13% for 53 coordination numbers. Between like materials the Tauc gap did no better than predicting no change. There were too few cases to judge dielectric constant κ. No formation energy or thermal conductivity was compared.", "properties": {"density": {"bar": "met", "least_change_taken_as_resolved": "10%"}, "Young's modulus": {"bar": "missed, with an error in a change of 20%, against a bar of 13% and 44% for predicting no change", "least_change_taken_as_resolved": "22%"}, "refractive index": {"bar": "missed, with an error in a change of 11%, against a bar of 3.5% and 22% for predicting no change", "least_change_taken_as_resolved": "13%"}, "mean bond length": {"bar": "missed, with an error in a change of 2.7% among films, against a bar of 2% and 22% for predicting no change", "least_change_taken_as_resolved": "4%"}, "mean coordination number": {"bar": "missed, with an error in a change of 13% (15% among films), against a bar of 10% and 69% for predicting no change", "least_change_taken_as_resolved": "17%"}}, "failed": {"Tauc gap, between like materials": "an error in a change of 29%, against a bar of 9% and 24% for predicting no change"}}, "atoms_in_the_cell": {"Sb": 22, "Te": 75}, "density_g_per_cm3": 5.938, "youngs_modulus_gpa": 22.714, "mean_coordination": 2.577, "mean_bond_length_angstrom": 2.919, "formation_energy_ev_per_atom": 0.038, "refractive_index": 5.485, "tauc_gap_ev": 0.451, "bulk_modulus_gpa": 19.865, "shear_modulus_gpa": 8.673, "hse06_gap_between_levels_at_gamma_ev": 0.317, "failures": ["It gave no response to a field. Its gap in r²SCAN is under 0.25 eV, which is too narrow for a finite field."], "structure_from_the_learned_potential": {"cubic_cell_side_angstrom": 14.887, "positions_angstrom": {"Sb": [[0.453, 0.147, 2.811], [10.872, 9.854, 13.958], [7.413, 8.927, 2.183], [10.196, 9.571, 9.81], [9.442, 10.466, 5.97], [9.323, 1.753, 12.984], [5.969, 2.573, 10.447], [4.314, 1.52, 14.662], [10.23, 3.918, 1.62], [7.371, 14.695, 1.756], [11.048, 5.098, 5.613], [2.744, 5.278, 8.216], [3.11, 8.22, 0.933], [6.804, 5.096, 7.149], [9.794, 3.562, 9.29], [2.528, 1.331, 6.589], [0.027, 11.328, 0.429], [2.168, 12.776, 8.979], [1.211, 11.953, 4.729], [14.058, 2.597, 8.064], [1.516, 9.004, 7.84], [13.238, 11.33, 7.431]], "Te": [[13.4, 0.65, 4.946], [13.336, 8.933, 0.711], [0.546, 4.167, 11.814], [11.595, 6.321, 12.641], [3.79, 3.507, 12.814], [4.861, 14.026, 12.546], [7.541, 2.35, 7.972], [0.428, 2.765, 4.906], [12.457, 4.94, 3.053], [11.251, 2.551, 6.889], [1.996, 2.798, 9.318], [4.223, 3.599, 6.008], [8.185, 7.832, 11.412], [9.157, 6.316, 8.158], [12.895, 6.4, 9.071], [5.65, 7.824, 5.479], [14.269, 5.394, 6.863], [8.814, 1.381, 4.38], [9.989, 13.404, 7.313], [3.244, 10.917, 6.541], [9.254, 7.122, 0.806], [8.79, 13.203, 14.463], [14.148, 5.838, 13.768], [8.524, 4.179, 4.378], [13.459, 0.345, 10.203], [11.248, 12.369, 9.648], [7.81, 12.418, 4.429], [1.923, 14.411, 0.033], [2.318, 10.788, 2.09], [7.282, 14.838, 11.333], [11.74, 8.857, 7.348], [5.721, 6.654, 2.779], [5.322, 1.426, 3.391], [10.269, 0.874, 10.377], [4.293, 0.024, 8.708], [5.59, 7.337, 13.098], [3.813, 8.706, 9.65], [13.923, 2.101, 1.31], [7.235, 2.297, 0.476], [1.258, 14.67, 10.929], [0.857, 6.737, 2.16], [13.566, 12.833, 2.377], [2.258, 11.378, 12.834], [14.464, 9.744, 5.292], [11.267, 8.757, 2.715], [4.37, 11.172, 10.947], [7.217, 12.302, 9.167], [8.007, 4.064, 11.797], [2.419, 5.369, 4.179], [2.879, 7.981, 5.182], [0.365, 13.853, 6.998], [3.805, 14.368, 4.612], [12.9, 3.862, 10.365], [9.875, 11.127, 1.551], [11.49, 3.44, 13.903], [1.803, 6.533, 10.738], [5.535, 11.391, 3.21], [5.953, 13.558, 6.885], [6.803, 5.667, 0.103], [5.31, 5.464, 9.57], [1.55, 8.789, 13.431], [10.914, 1.224, 2.471], [5.383, 12.963, 0.49], [8.43, 10.451, 12.264], [14.593, 0.763, 13.828], [7.544, 9.777, 7.996], [8.853, 7.956, 4.653], [0.099, 10.685, 9.704], [2.291, 5.222, 0.054], [5.686, 9.686, 14.513], [12.402, 12.035, 12.891], [3.422, 3.133, 1.934], [12.513, 8.876, 11.54], [11.369, 14.274, 14.264], [11.601, 12.816, 5.107]]}}, "structure_relaxed_by_dft": {"cubic_cell_side_angstrom": 15.074, "positions_angstrom": {"Sb": [[0.57, 14.966, 2.666], [10.857, 9.941, 14.194], [7.55, 8.977, 2.06], [10.485, 9.724, 10.008], [9.498, 10.591, 5.993], [9.543, 1.727, 13.11], [6.194, 2.521, 10.621], [4.593, 1.403, 15.066], [10.516, 3.879, 1.605], [7.569, 0.089, 2.189], [11.032, 5.187, 5.523], [2.877, 5.465, 8.255], [3.228, 8.481, 0.771], [6.874, 5.1, 7.185], [9.962, 3.666, 9.33], [2.608, 1.498, 6.562], [0.089, 11.377, 0.508], [2.251, 13.126, 9.367], [1.472, 12.238, 5.149], [14.217, 2.938, 7.724], [1.427, 9.207, 8.14], [13.345, 11.626, 7.614]], "Te": [[13.613, 0.365, 5.094], [13.48, 9.02, 0.677], [0.573, 4.172, 11.81], [11.899, 6.499, 12.841], [3.903, 3.062, 12.879], [5.034, 14.006, 12.924], [7.717, 2.371, 8.083], [0.374, 2.754, 4.936], [12.606, 5.118, 3.077], [11.361, 2.633, 6.789], [1.942, 2.96, 9.15], [4.276, 3.751, 5.939], [7.836, 8.232, 11.643], [9.217, 6.402, 8.116], [12.988, 6.403, 9.414], [5.691, 7.988, 5.465], [14.045, 5.703, 6.915], [9.199, 1.26, 4.398], [9.877, 13.386, 7.543], [3.307, 11.029, 7.006], [9.141, 6.847, 0.671], [8.715, 13.342, 14.997], [14.399, 5.819, 13.854], [8.541, 4.001, 4.255], [13.484, 0.48, 10.476], [11.248, 12.504, 9.981], [7.761, 12.542, 4.526], [2.001, 14.585, 0.081], [2.267, 10.695, 2.257], [7.298, 14.942, 11.636], [11.854, 9.113, 7.548], [5.612, 6.897, 2.79], [5.385, 1.656, 3.503], [10.486, 0.928, 10.456], [4.346, 0.094, 8.794], [5.674, 7.402, 13.152], [3.804, 8.835, 9.866], [14.211, 1.931, 1.255], [7.535, 2.399, 0.54], [1.282, 0.106, 11.133], [1.087, 6.688, 1.819], [13.75, 12.863, 2.41], [2.204, 11.521, 13.112], [14.721, 10.122, 5.547], [11.572, 8.801, 2.739], [4.232, 11.473, 11.056], [7.179, 12.468, 9.14], [8.236, 4.104, 11.881], [2.408, 5.578, 4.049], [2.841, 8.047, 5.406], [0.364, 14.134, 7.081], [3.954, 14.611, 4.498], [13.151, 3.748, 10.413], [10.103, 11.135, 1.679], [11.737, 3.429, 14.068], [1.766, 6.525, 10.822], [5.652, 11.194, 3.322], [5.858, 13.792, 6.821], [6.723, 5.62, 0.034], [5.379, 5.519, 9.625], [1.506, 8.884, 13.501], [11.588, 1.253, 2.546], [5.563, 12.695, 0.83], [8.375, 10.766, 12.778], [14.873, 0.629, 13.803], [7.58, 9.924, 8.041], [8.813, 8.09, 4.572], [0.068, 11.043, 9.939], [2.656, 5.067, 14.649], [5.6, 10.086, 14.627], [12.371, 12.156, 13.099], [3.614, 3.409, 1.746], [12.785, 9.012, 11.66], [11.296, 14.364, 14.441], [11.673, 13.095, 5.296]]}}, "run_times": ["melt and quench on a learned NEP in LAMMPS, and an anneal on PET-MAD-S 1.6, 6 runs (97 to 103 atoms): 736 to 1,115 s each on 4 vCPUs (AMD EPYC, Intel Xeon).", "r²SCAN+rVV10 relaxation in VASP, 5 runs (97 to 103 atoms): 1,164 to 1,839 s each on 16 vCPUs (AMD EPYC, Intel Xeon).", "a step, with no result, 4 runs: 85 to 162 s each on 16 vCPUs (AMD EPYC, Intel Xeon).", "r²SCAN+rVV10 elastic constants in VASP, 5 runs (97 to 103 atoms): 1,075 to 1,729 s each on 16 vCPUs (AMD EPYC, Intel Xeon).", "HSE06 levels in VASP, 4 runs (97 to 103 atoms): 198 to 312 s each on 16 vCPUs (AMD EPYC, Intel Xeon).", "r²SCAN optical spectrum in VASP, 4 runs (97 to 103 atoms): 536 to 1,125 s each on 16 vCPUs (AMD EPYC, Intel Xeon)."]}